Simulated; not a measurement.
{"material": "amorphous Y₀.₇P₀.₃O₁.₁N₀.₄₇ on Si", "family": "amorphous insulators on silicon, germanium and other cubic channels", "design": {"channel": "Si", "host": "Y", "guest": "P", "share": 0.3, "nitrogen": 0.3}, "what": "one cell of amorphous Y₀.₇P₀.₃O₁.₁N₀.₄₇", "formula": "Y28N18O45P12", "method": "Quenched from the melt with the learned potential PET-MAD, which also gave the vibrations, and relaxed with its cell in r²SCAN (our DFT code). The gap with vibrations is from one snapshot, so its difference from the gap at rest is noisy. A gap is at Γ. It passes over one filled level for every 20 anions, and up to as many empty ones that are spread over fewer than ten atoms. The optical permittivity is from r²SCAN in VASP.", "check_against_measurements": {"summary": "This method failed its check, against internal photoemission from one group on 12 channels and photoemission from seven groups on silicon. Between channels, a change in the insulator's conduction edge over the channel's valence edge was 0.68 eV off (root mean square), where 0.5 was allowed and predicting no change gives 0.70. A change of insulator was 0.69 eV off for electrons, against 0.64, and 0.87 for holes, against 0.92. Without silica, both were about twice as far off as predicting no change. Against internal photoemission, the conduction edges of insulators other than silica lay 0.5 eV too low on silicon, on average, and 0.5 eV too high on germanium. Barriers for holes were 0.7 eV too high on average, and Al₂O₃'s and HfO₂'s on silicon 0.9 to 2.3 eV too high. Nine of the alloy channels weren't compared, SiGe among them. The channel's gap, which the barrier for electrons subtracts, is unchecked, as are the density, the permittivity and the bonds.", "properties": {}}, "caveats": ["By our own rule, a cell is partly crystallised if its cations' strongest Bragg peak is over half a perfect crystal's. Glassy ones have 0.15 to 0.4 of it, and some lie between.", "The hybrid's gaps of these glasses can miss those of real films by about 2 eV either way. Silica's is 9.9 eV against a measured 8.9 (Afanas'ev and Stesmans, 2000)."], "quench_ps": 13.8, "partly_crystallised": false, "density_g_cm3": 4.302, "optical_permittivity_zz": 3.724, "gap_ev": {"r2scan": 3.536, "hse06": 4.412, "dielectric_dependent_pbe0": 5.299, "dielectric_dependent_pbe0_with_vibrations": 5.323}, "cations": {"P": {"anions_around": 3.917, "median_bond_angstrom": 1.583}, "Y": {"anions_around": 6.393, "median_bond_angstrom": 2.342}}, "largest_force_left_ev_angstrom": 0.026, "structure_from_learned_potential": {"lattice_angstrom": [[11.428, 0.0, 0.0], [0.0, 11.428, 0.0], [0.0, 0.0, 11.428]], "sites_fractional": [["O", 0.305, 0.884, 0.6193], ["O", 0.127, 0.1867, 0.4446], ["Y", 0.4681, 0.4922, 0.4006], ["O", 0.439, 0.516, 0.9607], ["Y", 0.1584, 0.5553, 0.2444], ["Y", 0.4399, 0.5029, 0.7504], ["N", 0.7308, 0.9812, 0.1622], ["Y", 0.7512, 0.2438, 0.4068], ["O", 0.4846, 0.6142, 0.2252], ["N", 0.3233, 0.4383, 0.5434], ["P", 0.3753, 0.9667, 0.0498], ["O", 0.2598, 0.5335, 0.0719], ["Y", 0.943, 0.2986, 0.1068], ["O", 0.5901, 0.3337, 0.4751], ["N", 0.5722, 0.5176, 0.5966], ["P", 0.5414, 0.1776, 0.72], ["P", 0.8987, 0.0622, 0.6496], ["Y", 0.4315, 0.2526, 0.1475], ["N", 0.2389, 0.0231, 0.0384], ["Y", 0.5348, 0.9973, 0.2659], ["O", 0.7079, 0.9751, 0.3885], ["Y", 0.0259, 0.0282, 0.4071], ["Y", 0.8832, 0.2857, 0.7696], ["P", 0.1816, 0.0795, 0.1615], ["O", 0.4343, 0.8744, 0.4106], ["O", 0.0324, 0.5692, 0.9672], ["O", 0.8374, 0.6774, 0.9576], ["O", 0.1221, 0.9586, 0.779], ["N", 0.9001, 0.174, 0.5709], ["N", 0.7839, 0.3427, 0.2345], ["Y", 0.5832, 0.7679, 0.8242], ["N", 0.3923, 0.8735, 0.9441], ["N", 0.7102, 0.6188, 0.2063], ["P", 0.9014, 0.5583, 0.9507], ["N", 0.1475, 0.9793, 0.2525], ["O", 0.9654, 0.9061, 0.99], ["O", 0.7588, 0.2169, 0.056], ["O", 0.1897, 0.6167, 0.6154], ["O", 0.2183, 0.7326, 0.1723], ["N", 0.898, 0.8796, 0.291], ["Y", 0.7428, 0.838, 0.5334], ["Y", 0.7502, 0.5622, 0.6885], ["P", 0.2398, 0.5443, 0.5062], ["P", 0.7986, 0.9832, 0.2811], ["N", 0.0755, 0.8241, 0.4328], ["O", 0.5767, 0.713, 0.0123], ["O", 0.2621, 0.1735, 0.2157], ["Y", 0.8628, 0.5166, 0.2935], ["O", 0.8599, 0.4023, 0.4476], ["Y", 0.7379, 0.7964, 0.0922], ["Y", 0.4396, 0.7338, 0.5541], ["O", 0.4293, 0.6884, 0.7382], ["O", 0.5953, 0.3558, 0.0925], ["O", 0.9837, 0.2554, 0.9229], ["O", 0.426, 0.1135, 0.3989], ["O", 0.2584, 0.4785, 0.8545], ["N", 0.9964, 0.6781, 0.2616], ["O", 0.5701, 0.8601, 0.6163], ["Y", 0.0881, 0.5398, 0.773], ["P", 0.3151, 0.4583, 0.9766], ["O", 0.8684, 0.7091, 0.448], ["O", 0.6084, 0.1644, 0.8337], ["O", 0.3818, 0.8923, 0.1692], ["P", 0.6008, 0.6759, 0.2697], ["N", 0.6109, 0.1919, 0.2427], ["O", 0.0114, 0.7148, 0.7495], ["Y", 0.3061, 0.9627, 0.7947], ["O", 0.7107, 0.8917, 0.9162], ["P", 0.6873, 0.275, 0.1623], ["Y", 0.8853, 0.8468, 0.8206], ["O", 0.3753, 0.3736, 0.2884], ["Y", 0.0567, 0.8346, 0.1388], ["O", 0.0233, 0.4272, 0.2192], ["O", 0.5972, 0.8065, 0.2367], ["O", 0.067, 0.1397, 0.115], ["O", 0.4217, 0.1061, 0.7259], ["Y", 0.1122, 0.8158, 0.6282], ["O", 0.6071, 0.1227, 0.6157], ["N", 0.8879, 0.0742, 0.7858], ["Y", 0.6605, 0.0623, 0.9891], ["N", 0.5118, 0.3135, 0.6923], ["Y", 0.023, 0.3368, 0.5065], ["O", 0.7528, 0.7488, 0.7066], ["O", 0.8834, 0.5031, 0.8251], ["O", 0.8401, 0.4739, 0.0352], ["O", 0.1283, 0.4947, 0.4384], ["O", 0.0222, 0.3857, 0.6849], ["Y", 0.3878, 0.707, 0.0696], ["Y", 0.6377, 0.5319, 0.024], ["Y", 0.4593, 0.0065, 0.5478], ["P", 0.6004, 0.3807, 0.6029], ["O", 0.3244, 0.33, 0.0038], ["P", 0.9636, 0.767, 0.3656], ["O", 0.7277, 0.3625, 0.6539], ["O", 0.8675, 0.0995, 0.3111], ["N", 0.3058, 0.635, 0.418], ["O", 0.5933, 0.6648, 0.4064], ["Y", 0.2682, 0.8296, 0.3325], ["Y", 0.3023, 0.2506, 0.4111], ["O", 0.6304, 0.5644, 0.8303], ["Y", 0.0449, 0.07, 0.9232], ["N", 0.4746, 0.064, 0.0691], ["N", 0.9122, 0.9358, 0.5957]]}, "structure_after_r2scan": {"lattice_angstrom": [[11.45, -0.004, -0.114], [-0.004, 11.478, -0.148], [-0.114, -0.148, 11.261]], "sites_fractional": [["O", 0.304, 0.8851, 0.6202], ["O", 0.1338, 0.1882, 0.4462], ["Y", 0.4683, 0.4957, 0.4006], ["O", 0.4393, 0.5143, 0.9589], ["Y", 0.1569, 0.5571, 0.2421], ["Y", 0.4344, 0.4998, 0.7428], ["N", 0.729, 0.9827, 0.162], ["Y", 0.7514, 0.2467, 0.4088], ["O", 0.4834, 0.6222, 0.2315], ["N", 0.325, 0.4445, 0.5452], ["P", 0.375, 0.9623, 0.0493], ["O", 0.2631, 0.5273, 0.0737], ["Y", 0.9422, 0.2979, 0.1088], ["O", 0.5826, 0.3237, 0.4704], ["N", 0.5726, 0.5101, 0.5921], ["P", 0.5396, 0.1806, 0.7265], ["P", 0.8942, 0.0575, 0.6492], ["Y", 0.4339, 0.2506, 0.1444], ["N", 0.2387, 0.0195, 0.0367], ["Y", 0.5366, 0.9993, 0.267], ["O", 0.7132, 0.9817, 0.3915], ["Y", 0.0279, 0.0313, 0.4095], ["Y", 0.8843, 0.2849, 0.7652], ["P", 0.1833, 0.0796, 0.1607], ["O", 0.4364, 0.8742, 0.4114], ["O", 0.0331, 0.5719, 0.9725], ["O", 0.8384, 0.6773, 0.9604], ["O", 0.1199, 0.9656, 0.7727], ["N", 0.9068, 0.1684, 0.5706], ["N", 0.7842, 0.3453, 0.2381], ["Y", 0.5841, 0.7622, 0.8231], ["N", 0.389, 0.8682, 0.9411], ["N", 0.7085, 0.6179, 0.2098], ["P", 0.9022, 0.5589, 0.9536], ["N", 0.1482, 0.9813, 0.2512], ["O", 0.966, 0.9086, 0.986], ["O", 0.7604, 0.2165, 0.0559], ["O", 0.1879, 0.6188, 0.6169], ["O", 0.2186, 0.7324, 0.1678], ["N", 0.8968, 0.8807, 0.2866], ["Y", 0.7344, 0.8307, 0.5271], ["Y", 0.7493, 0.5558, 0.684], ["P", 0.2389, 0.5472, 0.5064], ["P", 0.8, 0.9867, 0.2819], ["N", 0.0765, 0.8281, 0.4297], ["O", 0.5767, 0.711, 0.0142], ["O", 0.2666, 0.1727, 0.2161], ["Y", 0.8637, 0.5199, 0.298], ["O", 0.8601, 0.4087, 0.4561], ["Y", 0.7389, 0.7959, 0.0964], ["Y", 0.4334, 0.7381, 0.5562], ["O", 0.428, 0.6842, 0.7372], ["O", 0.5963, 0.3553, 0.0912], ["O", 0.9833, 0.2577, 0.9225], ["O", 0.4285, 0.112, 0.4018], ["O", 0.2565, 0.4762, 0.8519], ["N", 0.9956, 0.6798, 0.2548], ["O", 0.5681, 0.8607, 0.6224], ["Y", 0.0863, 0.542, 0.774], ["P", 0.3172, 0.4547, 0.9739], ["O", 0.8717, 0.7111, 0.4424], ["O", 0.6041, 0.1769, 0.8447], ["O", 0.3833, 0.8909, 0.1696], ["P", 0.6031, 0.6794, 0.2752], ["N", 0.6121, 0.1932, 0.2403], ["O", 0.0113, 0.7166, 0.751], ["Y", 0.3034, 0.9695, 0.7978], ["O", 0.7096, 0.8885, 0.916], ["P", 0.6882, 0.2761, 0.1619], ["Y", 0.8803, 0.8471, 0.8163], ["O", 0.379, 0.3716, 0.2882], ["Y", 0.0574, 0.8333, 0.1333], ["O", 0.0227, 0.426, 0.2251], ["O", 0.6034, 0.809, 0.2442], ["O", 0.0705, 0.1423, 0.1144], ["O", 0.4205, 0.1092, 0.731], ["Y", 0.1092, 0.8155, 0.6283], ["O", 0.6075, 0.1196, 0.626], ["N", 0.8787, 0.0732, 0.787], ["Y", 0.6608, 0.0605, 0.9889], ["N", 0.5081, 0.3125, 0.6902], ["Y", 0.0264, 0.3385, 0.5029], ["O", 0.7499, 0.7414, 0.7001], ["O", 0.8845, 0.5026, 0.8252], ["O", 0.842, 0.4756, 0.0373], ["O", 0.1284, 0.4944, 0.4369], ["O", 0.0244, 0.3854, 0.6842], ["Y", 0.3886, 0.7047, 0.0678], ["Y", 0.6385, 0.5297, 0.0228], ["Y", 0.4598, 0.0065, 0.5523], ["P", 0.5968, 0.3737, 0.5997], ["O", 0.3287, 0.3266, 0.9957], ["P", 0.9639, 0.7699, 0.3605], ["O", 0.7248, 0.3526, 0.6489], ["O", 0.8712, 0.1023, 0.3103], ["N", 0.3024, 0.6361, 0.417], ["O", 0.6, 0.672, 0.4146], ["Y", 0.2679, 0.8333, 0.3312], ["Y", 0.3088, 0.2518, 0.413], ["O", 0.6325, 0.5622, 0.8288], ["Y", 0.0412, 0.0714, 0.921], ["N", 0.4742, 0.0596, 0.069], ["N", 0.9053, 0.9296, 0.5959]]}, "run_times": ["r²SCAN and HSE06 on the channel's crystal in our DFT code (8 atoms): 26 s on 16 vCPUs (Intel Xeon).", "melt, quench and vibrations of the glass with PET-MAD, 6 runs (103 atoms): 1,286 to 2,387 s each on 4 vCPUs (AMD EPYC, Intel Xeon).", "r²SCAN relaxation of the glass in our DFT code, 6 runs (103 atoms): 112 to 342 s each on 16 vCPUs (AMD EPYC, Intel Xeon).", "levels of the glass in our DFT code, once with HSE06 and twice with dielectric-dependent PBE0, 6 runs (103 atoms): 266 to 451 s each on 16 vCPUs (AMD EPYC, Intel Xeon).", "melt and quench of the insulator on the channel with PET-MAD, 10 runs (220 atoms): 502 to 1,107 s each on 16 vCPUs (AMD EPYC, Intel Xeon).", "r²SCAN relaxation of the stack in our DFT code, 10 runs (220 atoms): 99 to 355 s each on 16 vCPUs (AMD EPYC, Intel Xeon)."]}